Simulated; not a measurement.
{"formula": "Ba4BiPO", "space_group": "I4mm", "property": "lattice thermal conductivity", "of": {"temperature_K": 300}, "method": {"name": "harmonic phonons by finite displacements in r²SCAN+rVV10", "program": "Our DFT code for the forces and phonopy 4.13 for the interpolation, with our own scripts for the force constants and sums", "known_error": "In our tests of r²SCAN, 11 of 136 crystals with a measured structure had an imaginary mode, and in 7 crystals whose lowest mode was at 20i to 73i cm⁻¹, VASP's lay within 9 cm⁻¹ of it."}, "notes": ["Wavevectors q are in the reciprocal axes of the conventional cell.", "The vibrations are calculated without spin–orbit coupling, which can shift them with such heavy atoms.", "The remaining notes are on the crystal's structure and ground state.", "The ground state's two gaps alone don't show whether spin–orbit coupling has inverted the bands.", "Without spin–orbit coupling, the gap in r²SCAN+rVV10 of a compound of Pb, Bi or Po can be far wider than the real one, as it is in PbTe and Bi₂Te₃.", "With spin–orbit coupling a gap in r²SCAN+rVV10 is usually too narrow, unless the bands are inverted, so it needn't be nearer the real one than the gap without."], "caution": "Some of these results are doubtful; see the notes after them.", "values": {"conductivity_W_per_m_K": null}, "structure": {"cell": {"a": 5.148, "c": 18.263}, "sites": [["Ba", "2a", 0, 0, 0], ["Ba", "2a", 0, 0, 0.3603], ["Ba", "4b", 0, 0.5, 0.1601], ["Bi", "2a", 0, 0, 0.8055], ["P", "2a", 0, 0, 0.536], ["O", "2a", 0, 0, 0.1389]], "relaxed_in": "r²SCAN+rVV10", "starting_structure": "a calculated one from the Open Quantum Materials Database"}, "ground_state": {"method": "r²SCAN+rVV10", "program": "our DFT code", "energy_above_hull_meV_per_atom": 2, "magnetic_order": "none"}, "notes_on_the_results": {"notes": ["No conductivity was calculated, since the Boltzmann equation needs every phonon to be real.", "There are imaginary modes at 1 of the 4 wavevectors that were calculated. The lowest calculated mode is 8i cm⁻¹ at q = (1/2, 1/2, 0). It has 97% of its kinetic energy on Ba. Ba moves furthest. So the crystal would probably distort at 0 K, unless zero-point motion prevents it. Heat can make such a structure stable, which harmonic phonons can't show."]}, "run_times": {"this_property": ["Our DFT code, r²SCAN+rVV10 single point (7 atoms, 256 k-points): 23 s on 4 vCPUs (AMD EPYC).", "Our DFT code, r²SCAN+rVV10 single point, 39 runs: from 13 s (7 atoms, 256 k-points) to 46 s (14 atoms, 128 k-points) on 16 vCPUs, summing to 15 min.", "Our DFT code, r²SCAN DFPT permittivity and Born charges with their ground state (7 atoms, 100 k-points, 600-point k-mesh for the density and further k-points of its own for the field's response): 57 s on 16 vCPUs (AMD EPYC).", "phonopy, phonon spectrum and thermal properties from given force constants (7 atoms): 2 s on 4 vCPUs (AMD EPYC).", "phonopy, phonon density of states from given force constants (7 atoms): 2 s on 4 vCPUs (AMD EPYC).", "Together these used 4.4 vCPU-hours."]}}